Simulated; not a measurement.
{"formula": "Sr3RhAmO6", "space_group": "R-3c", "property": "Bader charges", "method": {"name": "r²SCAN, with Bader's analysis of the density", "program": "our DFT code", "known_error": "In our tests on over 100 crystals, our DFT code's and VASP's mean charges of an element differed by 0.01 e in the median, and by about 0.3 e at most, in perchlorates, where our DFT code's match a calculation with all the electrons."}, "notes": ["A Bader charge is not an oxidation state: in a salt it's usually smaller, and in an alloy it also counts how the atoms share the space.", "Our own script averages the atoms' charges, and gives any maximum of the density on a bond between two like atoms of a non-metal or metalloid to those atoms.", "The values leave out spin–orbit coupling.", "The remaining notes are on the crystal's structure and ground state.", "Nearly all the compounds of Am from which the hull is built are copies of like elements' compounds, so a missing competing phase is likelier than usual.", "A partly filled 5f shell has several states in r²SCAN, and a calculation can end in one that is up to 0.1 eV per atom above the lowest, with another gap and another ranking of the magnetic orders. In our tests against measurement, r²SCAN bound trivalent americium too weakly, by about 0.8 eV for each Am atom, and tetravalent by 0.4. So it can make americium divalent where it really isn't.", "The ground state's moments on americium are the spins alone, without the orbital moments that spin–orbit coupling brings. In trivalent americium, the usual kind, the orbital moment cancels the spin, so americium may really have no moment.", "r²SCAN puts the filled 5f levels of americium too high and the empty ones too low, so the real gap may be much wider than r²SCAN's, as it was by 1.5 to 2 eV in our tests of three dioxides.", "The ground state's two gaps alone don't show whether spin–orbit coupling has inverted the bands.", "With spin–orbit coupling a gap in r²SCAN is usually too narrow, unless the bands are inverted, so it needn't be nearer the real one than the gap without.", "r²SCAN can choose the wrong magnetic order, or give one to a crystal that really has none."], "values": {"mean_charges_e": {"Sr": 1.58, "Rh": 1.19, "Am": 1.85, "O": -1.3}, "mean_basin_volumes_Å3": {"Sr": 16.2, "Rh": 11.5, "Am": 18.6, "O": 13.6}}, "structure": {"cell": {"a": 9.825, "c": 11.49}, "sites": [["Sr", "18e", 0.37, 0, 0.25], ["Rh", "6b", 0, 0, 0], ["Am", "6a", 0, 0, 0.25], ["O", "36f", 0.0239, 0.1824, 0.3924]], "relaxed_in": "r²SCAN", "starting_structure": "a guess, made by putting other elements into another crystal's structure, with its cell estimated from like compounds, by learned potentials and a fit to DFT's volumes"}, "ground_state": {"method": "r²SCAN", "program": "our DFT code", "energy_above_hull_meV_per_atom": 30, "magnetic_order": "antiferromagnetic"}, "run_times": {"this_property": ["Our DFT code, r²SCAN single point with Bader charges (22 atoms, 128 k-points, spin-polarised): 54 s on 16 vCPUs (Intel Xeon)."]}}